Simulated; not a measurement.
{"film": "amorphous SiBCN with 8% H", "guest": "K", "method": "Plane-wave PAW DFT in our DFT code, at Γ, in fixed periodic cells with one added atom of the guest. Many starts were proposed by a learned potential, and r²SCAN found every structure here, with a cutoff of 330 eV, coarse grids and a held total spin. Energies are single points at those structures, with a free spin and the program's search for lower electronic states, in r²SCAN, r²SCAN+rVV10 and PBEsol at 570 eV, and in HSE06 and DD-PBE0 at 510 eV. (The cutoffs are smooth, and the program's warnings quote their upper ends, 10% higher.) Another method may prefer another site, spin or path than r²SCAN's. DD-PBE0 is PBE0 with 1/ε∞ of exact exchange, here 0.27. A full shell with a wide gap was tested for a magnetic state only in r²SCAN. There is no spin–orbit coupling, and no thermal or zero-point term. A cell's highest filled and lowest empty Kohn–Sham levels are given where they lie at the guest, shifted for its images, which can put them outside the gap.", "cells": "The film is modelled by 5 periodic cells, with no surface, which were chosen from 12 for a low energy and a wide gap. Each was built from chosen groups, with no dangling bond, by Wooten, Winer and Weaire's bond switching on our own rough springs, at a chosen 2.3 g/cm³, so its chemistry is assumed, and a deposited film has more defects. The learned potential PET-MAD-S 1.6 then relaxed each, with or without a brief anneal, and kept whichever of 20 or more local disturbances lowered it, and r²SCAN+rVV10 relaxed it to zero stress. This record uses 3 of them. Once relaxed, the first has a threefold Si, a twofold B and two threefold C, and the second a twofold N.", "check_against_measurements": "We found no measured energy of solution or charge level to check these against. Ten ions' bonds in silica, two silicate glasses and As₂Se₃ were a mean of 3.7% from those in X-ray absorption, and mostly too long, which missed our mark of 3%. The measured ions have compensating charges nearby, which these lack, and six are in a glass of another composition.", "known_errors": "Cells scatter by a median 0.14 eV, and in 10 trials another seed's first search moved the stablest energy by a mean of 0.15 eV (each about 6% of a typical one), and at worst by 0.65 eV. In cells four times as large, 9 energies at charge +1 moved by a mean of 0.02 eV (about 1%), 16 at +2 by 0.10 eV (2%), and 10 at higher charges by 0.25 eV (5%), and at worst by 0.53 eV. About a tenth of charged sites have a potential that is centred away from the guest, and can be further off. VASP's r²SCAN, at the same structures, differed from 21 energies of solution by a mean of 0.04 eV (1.5%). A search twice as hard found a site over 0.1 eV lower for 16 of 81 charges, and ended that much higher for 3. Real films have rarer and deeper sites, and other defects, than a few small cells do, and their density may differ.", "film_alone": {"atoms_in_a_cell": {"Si": 28, "B": 24, "N": 54, "C": 8, "H": 10}, "density_g_per_cm3": 2.4, "r²SCAN_permittivity_at_Γ_as_a_median_of_three_cells": {"static": 6.78, "optical": 3.76}, "gap_at_Γ_eV": {"r²SCAN": 2.57, "r²SCAN+rVV10": 2.55, "PBEsol": 2.1, "HSE06": 3.32, "DD-PBE0": 4.23}, "flaws_summed_over_these_cells": {"Si with 3 bonds": 1, "Si with 5 bonds": 1, "B with 2 bonds": 1, "N with 4 bonds": 4, "C with 3 bonds": 2, "N with 2 bonds": 1, "B with 4 bonds": 2}}, "definitions": "An energy of solution is that of moving one atom from its own crystal (bcc K, relaxed in each semilocal method on a dense mesh), or from the vacuum, to the lowest site found in a cell. Any electrons go to or from the middle of that method's gap. A real contact sets another Fermi level, and each eV higher adds the charge × 1 eV, so a negative energy needn't mean that the metal dissolves. A charge is the whole cell's, and needn't be the guest's oxidation state. Its images are corrected by Kumagai and Oba's scheme. Charges from 0 to +1 were tried. A learned potential relaxed over 100 starts in a cell, in its voids and its bonds, and at each charge r²SCAN relaxed the lowest few and some others. The guest replaces no atom, so a slow reaction with the film could end lower. A charge has values only if r²SCAN leaves no loose electron, hole or spin in the film in at least half of the cells, though the film's own bonds may take up or give a pair of electrons. A level under 0 or over the gap lies in a band. Two of the film's atoms count as bonded up to 0.33 Å over their covalent radii's sum, unless both are Si, Ge, B or P and they share two or more N, O or C neighbours. A bond is listed as broken or made only if their distance also changes by over 0.5 Å, and a metal's contacts with metals, Si or Ge aren't listed.", "stablest_charge_at_mid-gap": {"r²SCAN": "+1", "r²SCAN+rVV10": "+1", "PBEsol": "+1", "HSE06": "+1", "DD-PBE0": "+1"}, "its_mean_energy_of_solution_eV": {"from_its_crystal": {"r²SCAN+rVV10": -1.89, "PBEsol": -1.63}, "from_the_free_atom": {"r²SCAN": -2.53, "r²SCAN+rVV10": -2.81, "PBEsol": -2.55, "HSE06": -2.47, "DD-PBE0": -2.5}}, "references'_moments_μB": {"the_free_atom": 1.0}, "methods_agree_on": {"the_sign_from_its_crystal": true, "the_sign_from_the_free_atom": true}, "by_charge": {"+1": {"mean_from_its_crystal_eV": {"r²SCAN+rVV10": -1.89, "PBEsol": -1.63}, "mean_from_the_free_atom_eV": {"r²SCAN": -2.53, "r²SCAN+rVV10": -2.81, "PBEsol": -2.55, "HSE06": -2.47, "DD-PBE0": -2.5}, "r²SCAN_lowest_sites": {"cell 1": {"from_its_crystal_eV": -1.68, "charge_correction_in_that_eV": 0.29, "film's_bonds_changed": {"broken": {"Si–N": 1, "B–N": 1, "N–H": 1}, "made": {"Si–N": 1, "B–N": 2, "N–H": 1}}, "neighbours_Å": "N 3.03, N 3.04, N 3.07, N 3.09", "guest's_Bader_charge_e": 0.89, "cell's_moment_μB": 0, "atoms_within_3.6_Å_of_the_guest_xyz": "N 1.63 -1.94 -1.67; N 0.43 -0.74 2.91; N 2.47 0.99 -1.52; N 1.49 2.63 0.61; H -0.51 -1.12 2.91; B 1.46 1.21 -2.53; B 1.47 -1.62 2.39; N 0.94 -2.83 1.65; H -0.05 -2.88 1.88; B 2.71 -2.18 -0.63"}, "cell 2": {"charge_correction_in_that_eV": 0.31, "film's_bonds_changed": {"broken": {"Si–N": 1, "B–C": 1, "B–N": 1}, "made": {"B–N": 3}}, "neighbours_Å": "N 2.88, N 2.93, N 2.96, N 3.05", "guest's_Bader_charge_e": 0.88, "cell's_moment_μB": 0, "atoms_within_3.6_Å_of_the_guest_xyz": "N -1.74 -1.05 -2.03; N -2.52 1.05 -1.07; N -0.32 0.41 2.91; N -0.52 2.77 -1.18; H -1.32 0.33 3.08; N 0.74 -0.20 -3.28; N 0.23 3.00 1.63; B -2.85 -0.03 -1.96; H 1.37 -3.05 -0.99; Si 0.63 -1.03 3.31; Si -1.74 2.13 -2.23; N 0.39 -2.55 2.49"}, "cell 3": {"charge_correction_in_that_eV": 0.33, "film's_bonds_changed": "none", "neighbours_Å": "H 2.68, N 2.95, N 3.03, N 3.20, N 3.21", "guest's_Bader_charge_e": 0.9, "cell's_moment_μB": 0, "atoms_within_3.6_Å_of_the_guest_xyz": "H -1.54 2.13 -0.50; N 2.27 -1.32 1.36; N 2.90 0.19 -0.87; N 0.22 -0.13 3.19; N 1.43 0.26 -2.86; H -0.62 -0.70 3.19; N -1.90 2.73 0.24; H -1.54 0.69 -2.88; N 0.10 2.52 -2.24; N 0.43 3.40 0.53; B 2.67 -0.22 -2.25; Si 1.68 -1.00 2.94; B 1.25 1.73 -2.82; N 2.60 1.97 1.42"}}}}, "charges_with_no_value": {"0": "In r²SCAN much of the spin lies in the film, away from the guest, in most or all of the cells."}, "doubts": ["Some of these results are doubtful; see the notes after them."], "notes_on_the_results": {"doubts": ["At charge +1 in cell 1, the guest binds to or undoes a flaw of the cell's own (B with 2 bonds), which may hold some of the charge, and may be rarer in a real film.", "At charge +1 in cell 1, the film ends 1.43 eV lower in r²SCAN once the guest is taken out again, and that gain isn't counted.", "At charge +1 in cell 2, the guest binds to or undoes a flaw of the cell's own (N with 2 bonds), which may hold some of the charge, and may be rarer in a real film.", "At charge +1 in cell 2, the film ends 2.07 eV lower in r²SCAN once the guest is taken out again, and that gain isn't counted."]}, "run_times": ["the guest's starting places, by geometry alone, 3 runs: 11 to 12 s each on 4 vCPUs (AMD EPYC).", "relaxations with a learned potential, and not DFT, 12 runs (125 atoms): 7 to 36 s each on one shared H100.", "relaxations at each charge, in r²SCAN at the searches' cutoff, in our DFT code, 3 runs (125 atoms): 530 to 1,248 s each on 8 vCPUs (AMD EPYC, Intel Xeon).", "single points in r²SCAN, then r²SCAN+rVV10, then PBEsol, with the search for lower states, in our DFT code, 6 runs (124 to 125 atoms): 41 to 165 s each on 8 vCPUs (AMD EPYC, Intel Xeon).", "single points in HSE06, then DD-PBE0, with the search for lower states, in our DFT code, 5 runs (124 to 125 atoms): 13 to 17 s each on one H200.", "relaxations at each charge, in r²SCAN at the searches' cutoff, in our DFT code, 2 runs: 2 s each on 4 vCPUs (AMD EPYC).", "relaxations of the film with the guest taken out, in r²SCAN at the searches' cutoff, in our DFT code, 4 runs (124 atoms): 38 to 62 s each on 4 vCPUs (AMD EPYC, AMD EPYC 9755).", "single points in r²SCAN, with the search for lower states, in our DFT code, 3 runs (124 atoms): 40 to 53 s each on 8 vCPUs (AMD EPYC, AMD EPYC 9755).", "single points in HSE06, then DD-PBE0, with the search for lower states, in our DFT code (125 atoms): 208 s on 16 vCPUs (Intel Xeon).", "the free atom in r²SCAN, in our DFT code (1 atoms): 40 s on 8 vCPUs (AMD EPYC).", "the free atom in r²SCAN+rVV10, in our DFT code (1 atoms): 37 s on 8 vCPUs (AMD EPYC).", "the free atom in PBEsol, in our DFT code (1 atoms): 19 s on 8 vCPUs (AMD EPYC).", "the free atom in HSE06, in our DFT code (1 atoms): 25 s on 8 vCPUs (AMD EPYC).", "the free atom in DD-PBE0, in our DFT code (1 atoms): 41 s on 8 vCPUs (AMD EPYC).", "the guest's own crystal, relaxed in r²SCAN, in our DFT code (1 atoms): 12 s on 8 vCPUs (AMD EPYC).", "the guest's own crystal, relaxed in r²SCAN+rVV10, in our DFT code (1 atoms): 15 s on 8 vCPUs (AMD EPYC).", "the guest's own crystal, relaxed in PBEsol, in our DFT code (1 atoms): 11 s on 8 vCPUs (AMD EPYC)."]}